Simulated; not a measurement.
{"formula": "RbAg2HfF8", "space_group": "C2/m", "property": "magnetic ground state among collinear orders", "method": {"name": "r²SCAN", "program": "dft", "known_error": "On insulators without a U in our tests, it told rightly whether a magnet has a net moment or is an antiferromagnet in 124 of 135, missed measured ordered moments by 0.4 μB on average, and gave an order to 9 of 22 that really have none. Its competing phases and elements may have used any of our builds. Put on one zero, their energies agreed within 0.13 meV per atom in nine of ten, but about one magnetic run in fifty ended in another state."}, "notes": ["The moments are spins alone, and a site's is that within a sphere whose radius is about 0.4 of its atom's shortest bond.", "A label such as F2 counts that element's sites, in the structure's order.", "The values with spin–orbit coupling rest on a further run, with no atom moved and the spins started along c. All the others leave it out."], "caution": "Some of these results are doubtful; see the notes after them.", "structure": {"cell": {"a": 8.007, "b": 7.141, "c": 7.928, "beta": 102.74}, "sites": [["Rb", "2a", 0, 0, 0], ["Ag", "4i", 0.4587, 0, 0.771], ["Hf", "2c", 0, 0, 0.5], ["F", "4i", 0.2566, 0, 0.5307], ["F", "4i", 0.3399, 0, 0.0036], ["F", "8j", 0.0217, 0.193, 0.6861]], "relaxed_in": "r²SCAN", "starting_structure": "a calculated one from the Alexandria database"}, "values": {"magnetic_order": "ferromagnetic", "kind_of_order_is_decided_in_this_method": false, "net_moment_μB_per_formula_unit": 1.0, "magnetisation_T": 0.053, "site_moments_μB": {"Ag": 0.3, "F2": 0.14}, "with_spin_orbit": {"sizes_of_spin_moments_μB": {"Ag": 0.29}, "net_spin_moment_μB_per_formula_unit": 0.98}, "without_it_on_the_same_k_points": {"sizes_of_spin_moments_μB": {"Ag": 0.3}, "net_spin_moment_μB_per_formula_unit": 1.0}, "list_of_orders": [{"order": "spins opposed in none of the Ag–Ag pairs at 3.54 Å, all at 4.49 Å and half at 5.36 Å", "energy_meV_per_magnetic_atom": 0.0}, {"order": "parallel spins", "energy_meV_per_magnetic_atom": 0}, {"order": "spins opposed in none of the Ag–Ag pairs at 3.54 Å, all at 4.49 Å and none at 5.36 Å", "energy_meV_per_magnetic_atom": 0.0}, {"order": "spins opposed in none of the Ag–Ag pairs at 3.54 Å, none at 4.49 Å and half at 5.36 Å", "energy_meV_per_magnetic_atom": 0.0}, {"order": "spins opposed in all of the Ag–Ag pairs at 3.54 Å, none at 4.49 Å and all at 5.36 Å", "energy_meV_per_magnetic_atom": 78}]}, "ground_state": {"method": "r²SCAN", "program": "dft", "energy_above_hull_meV_per_atom": 92}, "notes_on_the_results": {"notes": ["By their coarse meshes of k-points, the list's energies can be several meV off.", "The magnetic order is undecided, since the lowest states are too close to rank with confidence. One of them has opposed spins and no net moment, and the values are for another.", "This is the lowest state found from 14 collinear starts. The list's distances and energies, per Ag, are from rougher runs with fewer k-points, on the structure relaxed from parallel spins. With the full k-points, and relaxed only where that promised a gain, the best other state lies within 0.1 meV per Ag of it. In the rougher runs, an opposed order at 0.0 meV per Ag has a gap in r²SCAN that is 0.11 eV wider than parallel spins'. The list leaves out further states, from +0.1 up. In the list, the state at +78 is a metal.", "In r²SCAN, a gap as narrow as this crystal's is often half the real one, or less."]}}